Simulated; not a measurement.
{"material": "amorphous HfMgO₃ on 4H-SiC", "family": "amorphous insulators on GaN and silicon carbide", "design": {"channel": "4H-SiC", "host": "Hf", "guest": "Mg", "share": 0.5, "nitrogen": 0}, "what": "band alignment of amorphous HfMgO₃ on 4H-SiC(0001)", "method": "The line-up is the mean of 10 stacks in r²SCAN, and the insulator's edges are the median of 6 vibrating cells in dielectric-dependent PBE0. All were quenched with the learned potential PET-MAD. The channel's edges are HSE06's, with spin–orbit coupling. The code is our DFT code, but for the channel's lattice and spin–orbit shift and the permittivity, which are VASP's. The interfaces are abrupt, with no interlayer. A stack has a gap if r²SCAN gives it over 0.3 eV at its one k-point. The others are averaged in, and the barriers are unsound if they are the majority. The optical permittivity is from r²SCAN in VASP.", "check_against_measurements": {"summary": "Barriers for holes were compared with 18 photoemission values from three groups, mostly of simple oxides on GaN. A change of insulator within one group's values was 0.63 eV off, against 1.03 eV for predicting no change, but among the metal oxides alone it was hardly better than predicting no change. Barriers for electrons failed the same check (1.6 eV off, no better than no change), and oxynitrides, the interface's own dipole and the other properties are unchecked.", "properties": {"barrier for holes": {"bar": "missed, with an error in a change of 0.63 eV, where 0.5 was allowed and predicting no change gives 1.03", "least_change_taken_as_resolved": "0.65 eV"}}, "failed": {"barrier for electrons": "an error in a change of 1.63 eV, against a bar of 0.50 and 1.60 for predicting no change"}}, "known_limit": "Against 12 measured cases on GaN and SiC, ten of this method's conduction edges were within about 0.8 eV, as often high as low. MgO's was about 3 eV too low, and that of an oxide of Al and Ti 1.5 eV too high. So a change in the barrier for electrons between insulators was no better than predicting none.", "caveats": ["By our own rule, a cell is partly crystallised if its cations' strongest Bragg peak is over half a perfect crystal's. Glassy ones have 0.15 to 0.4 of it, and some lie between.", "The hybrid's gaps of these glasses can miss those of real films by about 2 eV either way. Silica's is 9.9 eV against a measured 8.9 (Afanas'ev and Stesmans, 2000), and MgO's barriers on GaN are 2.3 eV for holes and 0.1 for electrons, against a measured 1.2 and 2.8 (Supardan and colleagues, 2019)."], "against_photoemission": "This very pair wasn't compared. In the check's Al₂Hf₂O₇ on 4H-SiC, the insulator's conduction edge over the channel's valence edge is 0.24 eV below one group's measured value, and the barrier for holes is 1.01 eV above one group's measured value. In the check's HfO₂ on 4H-SiC, the insulator's conduction edge over the channel's valence edge is 0.23 eV above one group's measured value, and the barrier for holes is 0.57 eV above one group's measured value. This design may miss by another amount.", "percent_of_stacks_with_a_gap": 100.0, "channel_gap_ev": 3.137, "values": {"electron_barrier_ev": 0.635, "hole_barrier_ev": 2.394, "insulator_gap_ev": 6.166, "density_g_cm3": 6.857, "optical_permittivity": 3.622}, "standard_errors_of_sampling": {"electron_barrier_ev": 0.131, "hole_barrier_ev": 0.129, "insulator_gap_ev": 0.046, "density_g_cm3": 0.047, "optical_permittivity": 0.016}, "partly_crystallised_but_counted_with_the_rest": {"stacks": "1 of 10", "cells_of_the_glass": "0 of 6"}, "definitions": "The barrier for holes is the channel's valence edge less the insulator's, and that for electrons is the insulator's conduction edge less the channel's. By our own rule, the glass's valence edge passes over one filled level for every 20 anions, which in oxides usually puts it 0.2 to 0.7 eV under the highest, and with nitrogen can put it further. Its conduction edge passes over up to as many empty levels that are spread over fewer than ten atoms.", "run_times": ["r²SCAN and HSE06 on the channel's crystal in our DFT code (8 atoms): 8 s on 16 vCPUs (Intel Xeon).", "melt, quench and vibrations of the glass with PET-MAD, 6 runs (110 atoms): 1,648 to 2,528 s each on 4 vCPUs (AMD EPYC).", "r²SCAN relaxation of the glass in our DFT code, 6 runs (110 atoms): 123 to 495 s each on 16 vCPUs (AMD EPYC, Intel Xeon).", "levels of the glass in our DFT code, once with HSE06 and twice with dielectric-dependent PBE0, 6 runs (110 atoms): 381 to 506 s each on 16 vCPUs (AMD EPYC).", "melt and quench of the insulator on the channel with PET-MAD, 10 runs (285 atoms): 693 to 1,690 s each on 16 vCPUs (AMD EPYC, Intel Xeon).", "r²SCAN relaxation of the stack in our DFT code, 10 runs (381 atoms): 191 to 573 s each on 16 vCPUs (AMD EPYC, Intel Xeon)."]}